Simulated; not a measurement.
{"formula": "Pd4InSe8", "space_group": "F-43m", "property": "relaxed structure and formation energy", "method": {"name": "r²SCAN", "program": "dft", "known_error": "On compounds other than oxides and halides in our tests, it missed measured formation enthalpies by 0.06 eV per atom and volumes by 1.6% on average. Its competing phases and elements may have used any of our builds. Put on one zero, their energies agreed within 0.13 meV per atom in nine of ten, but about one magnetic run in fifty ended in another state."}, "notes": ["A learned potential took the relaxation's first steps, and DFT finished it. No distortion of lower symmetry was looked for, except any that an order of spins or orbitals brings, so the crystal may be unstable against one.", "The hull is built from a list of measured and predicted phases of these elements, in the same method. Most of those were relaxed by a learned potential and then loosely by DFT, which in a few left the potential's cell as it was.", "In our tests the cohesive energies of 22 transition metals missed by 0.4 eV per atom on average, and a compound carries its elements' errors in proportion.", "The states at the Fermi level are averaged over about 0.1 eV.", "A label such as Se1 counts that element's sites, in the structure's order.", "Our list of phases has no other structure of this formula, so none was compared."], "values": {"formation_energy_eV_per_atom": -0.326, "energy_above_hull_meV_per_atom": 85, "cohesive_energy_eV_per_atom": 3.33, "band_gap_eV": 0.0, "states_at_fermi_level_per_eV_per_atom": 0.69, "unenhanced_sommerfeld_coefficient_mJ_per_K2_per_mol_of_atoms": 1.61, "density_g_per_cm3": 6.32, "volume_Å3_per_atom": 23.69, "magnetic_order": "none", "dimensions_of_bonding": 3, "is_polar": false, "nearest_neighbours_Å": {"Pd–Se": 2.5, "In–Se": 2.61}, "neighbours": {"Pd": "6 Se (3 at 2.50 and 3 at 2.61 Å) [PdSe₆ octahedron, angles 79 to 96°]", "In": "4 Se at 2.61 Å [InSe₄ tetrahedron]", "Se1": "3 Pd at 2.61 Å and 1 In at 2.61 Å", "Se2": "3 Pd at 2.50 Å"}, "shortest_distances_of_other_pairs_Å": {"Pd–Pd": 3.59}, "lowest_mixture_of_other_formulas": [{"formula": "PdSe2", "space_group": "Pbca", "share_of_atoms": 0.577, "formation_energy_eV_per_atom": -0.325, "structure_is_from": "the Materials Project"}, {"formula": "PdSe", "space_group": "P4_2/m", "share_of_atoms": 0.231, "formation_energy_eV_per_atom": -0.389, "structure_is_from": "the Materials Project"}, {"formula": "In2Se3", "space_group": "P6_1", "share_of_atoms": 0.192, "formation_energy_eV_per_atom": -0.692, "structure_is_from": "the Materials Project"}], "energy_above_that_mixture_meV_per_atom": 85}, "structure": {"cell": {"a": 10.72}, "sites": [["Pd", "16e", 0.3817, 0.3817, 0.3817], ["In", "4a", 0, 0, 0], ["Se", "16e", 0.1406, 0.1406, 0.1406], ["Se", "16e", 0.6145, 0.6145, 0.6145]], "relaxed_in": "r²SCAN", "before_relaxation": {"source": "a calculated one from the Alexandria database", "space_group": "F-43m", "cell": {"a": 10.848}, "sites": [["Pd", "16e", 0.3807, 0.3807, 0.3807], ["In", "4a", 0, 0, 0], ["Se", "16e", 0.1417, 0.1417, 0.1417], ["Se", "16e", 0.613, 0.613, 0.613]]}}, "notes_on_the_results": {"notes": ["Through its 6 Se, Pd shares edges with 6 Pd, and corners with 3 In. Through its 4 Se, In shares corners with 12 Pd.", "The formation energy is relative to fcc Pd (ferromagnetic in r²SCAN, unlike the real metal; the moments lower that metal by about 10 meV per Pd atom), tetragonal In and trigonal Se.", "No lower state came from starting with parallel or opposed spins."]}, "run_times": {"relaxation_and_ground_state": ["The learned potential PET-MAD, first guess at the structure, which DFT may not use (13 atoms): 24 s on 4 vCPUs (Intel Xeon).", "r²SCAN single point, 7 runs (13 atoms): from 16 s (5×5×5 k-mesh, light settings) to 36 s (7×7×7 k-mesh) on 4 vCPUs (Intel Xeon), summing to 3.1 min.", "r²SCAN single point, 4 runs (spin-polarised, light settings): from 22 s (13 atoms, 5×5×5 k-mesh) to 43 s (26 atoms, 64 k-points) on 16 vCPUs (Intel Xeon), summing to 2.1 min.", "r²SCAN relaxation (13 atoms, 5×5×5 k-mesh, 6 steps): 47 s on 4 vCPUs (Intel Xeon).", "r²SCAN single point with band energies (13 atoms, 6×6×6 k-mesh, bands at 47 k-points): 28 s on 16 vCPUs (Intel Xeon).", "Together these used 58 vCPU-minutes."]}}